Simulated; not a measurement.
{"series": "W(CH3)5* → W(CH3)4* + CH3*, on the clean faces of conductors", "what_changes": "the face", "about": "These values are gathered from the members' own records, and the series may have further members that aren't given here. A pair of members is compared in the methods that have both. The methods disagree on it if two put it in opposite orders, each by more than any stated margin, and it's otherwise too close to tell if one is within that margin. Signs are counted likewise. A percentage is null where the mean size is within the margin. Agreement between methods doesn't show that they're right.", "quantities": [{"quantity": "the reaction's energy, in eV", "methods_and_checks": ["Plane-wave PAW DFT. rev-vdW-DF2 made the structures and vibrations, from starts that learned potentials proposed, and r²SCAN+rVV10, optB88-vdW and RPBE are single points on those structures. optB88-vdW is close kin to rev-vdW-DF2, so their agreement shows little, and RPBE has no dispersion, so it binds large fragments too weakly. A star marks what is adsorbed. Each fragment is alone in its cell on a clean face, where a film that grows is crowded and rough. Energies are electronic, with no zero-point energy unless they say so. Against 9 binding energies of H, O and small molecules on Ru, Rh and Ir, derived from measurements, the mean absolute error was 0.33 eV (29% of the mean size) in rev-vdW-DF2, 0.49 (43%) in r²SCAN+rVV10, 0.33 (29%) in optB88-vdW and 0.29 (25%) in RPBE. In rev-vdW-DF2, all of them were too strong. RPBE's error is mostly that of NH₃ and two alkanes, which it binds too weakly or not at all. In rev-vdW-DF2, 7 differences between them of over 0.2 eV (0.61 on average) were 25% off, and 100% had the right sign. So rev-vdW-DF2 missed our pass mark (0.2 eV and 25%, with differences under 50% off and 85% right in sign). Trends between faces are barely tested. No measured case had a halogen, a precursor or a large ligand, or was on Mo or a compound. In all 26 whole reactions that were checked against tabulated enthalpies (of metal halides, carbonyls and RuO₄), all four methods put the way from the gaseous precursor to the film too far uphill, by a mean 1.6 to 1.9 eV a molecule (47% to 57% of the mean size). Their spread doesn't show this error, and how it's shared among the steps is unknown."], "members": [{"member": "W(110)", "rev-vdW-DF2": -0.69, "r²SCAN+rVV10": -0.83, "optB88-vdW": -0.68, "RPBE": -0.68}, {"member": "tetragonal WSi₂(112)", "rev-vdW-DF2": -2.16, "r²SCAN+rVV10": -2.32, "optB88-vdW": -2.19, "RPBE": -2.34}], "agreement": {"margin": 0.05, "all methods but RPBE": {"on_each_member's_sign": {"agree": 2, "disagree": 0}, "on_each_pair's_order": {"agree": 1, "disagree": 0}}, "all methods": {"on_each_member's_sign": {"agree": 2, "disagree": 0}, "on_each_pair's_order": {"agree": 1, "disagree": 0}}, "r²SCAN+rVV10 against rev-vdW-DF2": {"on_each_member's_sign": {"agree": 2, "disagree": 0}, "on_each_pair's_order": {"agree": 1, "disagree": 0}, "mean_difference": -0.15, "mean_absolute_difference_as_percent_of_the_mean_size": 10.5, "mean_absolute_difference_in_changes_between_members_as_percent_of_their_mean_size": 1.4}, "optB88-vdW against rev-vdW-DF2": {"on_each_member's_sign": {"agree": 2, "disagree": 0}, "on_each_pair's_order": {"agree": 1, "disagree": 0}, "mean_difference": -0.01, "mean_absolute_difference_as_percent_of_the_mean_size": 1.4, "mean_absolute_difference_in_changes_between_members_as_percent_of_their_mean_size": 2.7}, "RPBE against rev-vdW-DF2": {"on_each_member's_sign": {"agree": 2, "disagree": 0}, "on_each_pair's_order": {"agree": 1, "disagree": 0}, "mean_difference": -0.085, "mean_absolute_difference_as_percent_of_the_mean_size": 6.7, "mean_absolute_difference_in_changes_between_members_as_percent_of_their_mean_size": 12.9}}}, {"quantity": "the barrier, as the rise from the reactants to the highest of them, the top and the products, in eV", "methods_and_checks": ["Plane-wave PAW DFT. rev-vdW-DF2 made the structures and vibrations, from starts that learned potentials proposed, and r²SCAN+rVV10, optB88-vdW and RPBE are single points on those structures. optB88-vdW is close kin to rev-vdW-DF2, so their agreement shows little, and RPBE has no dispersion, so it binds large fragments too weakly. A star marks what is adsorbed. Each fragment is alone in its cell on a clean face, where a film that grows is crowded and rough. Energies are electronic, with no zero-point energy unless they say so. Against 15 barriers of small molecules on Ru, Rh, Ir and NiAl, derived from measurements (three are those of functionals that match molecular beams, one of them RPBE), the mean absolute error was 0.41 eV (46% of the mean size) in rev-vdW-DF2, 0.50 (55%) in r²SCAN+rVV10, 0.35 (39%) in optB88-vdW and 0.16 (18%) in RPBE. On average rev-vdW-DF2 put the 7 from the gas 0.56 eV (77%) too low, the 5 splittings on the surface 0.29 eV (31%) too low and the 3 recombinations 0.28 eV (22%) too high. In rev-vdW-DF2, 29 differences between them of over 0.2 eV (0.87 on average) were 58% off, and 86% had the right sign. So rev-vdW-DF2 missed our pass mark (0.2 eV and 25%, with differences under 50% off and 85% right in sign). RPBE met it. Trends between faces are barely tested. No measured case had a halogen, a precursor or a large ligand, or was on Mo or a silicide. In all 26 whole reactions that were checked against tabulated enthalpies (of metal halides, carbonyls and RuO₄), all four methods put the way from the gaseous precursor to the film too far uphill, by a mean 1.6 to 1.9 eV a molecule (47% to 57% of the mean size). Their spread doesn't show this error, and how it's shared among the steps is unknown."], "members": [{"member": "W(110)", "note": "On the lowest proposed path DFT found no saddle, and its start relaxed straight to the products.", "rev-vdW-DF2": 0.07, "r²SCAN+rVV10": 0.05, "optB88-vdW": 0.04, "RPBE": 0.0}, {"member": "tetragonal WSi₂(112)", "note": "Further bonds part past its top.", "rev-vdW-DF2": 0.09, "r²SCAN+rVV10": 0.0, "optB88-vdW": 0.02, "RPBE": 0.0}], "agreement": {"margin": 0.05, "all methods but RPBE": {"on_each_member's_sign": {"agree": 0, "disagree": 0, "too_close_to_tell": 2}, "on_each_pair's_order": {"agree": 0, "disagree": 0, "too_close_to_tell": 1}}, "all methods": {"on_each_member's_sign": {"agree": 0, "disagree": 0, "too_close_to_tell": 2}, "on_each_pair's_order": {"agree": 0, "disagree": 0, "too_close_to_tell": 1}}, "r²SCAN+rVV10 against rev-vdW-DF2": {"on_each_member's_sign": {"agree": 0, "disagree": 0, "too_close_to_tell": 2}, "on_each_pair's_order": {"agree": 0, "disagree": 0, "too_close_to_tell": 1}, "mean_difference": -0.055, "mean_absolute_difference_as_percent_of_the_mean_size": 68.8, "mean_absolute_difference_in_changes_between_members_as_percent_of_their_mean_size": null}, "optB88-vdW against rev-vdW-DF2": {"on_each_member's_sign": {"agree": 0, "disagree": 0, "too_close_to_tell": 2}, "on_each_pair's_order": {"agree": 0, "disagree": 0, "too_close_to_tell": 1}, "mean_difference": -0.05, "mean_absolute_difference_as_percent_of_the_mean_size": 62.5, "mean_absolute_difference_in_changes_between_members_as_percent_of_their_mean_size": null}, "RPBE against rev-vdW-DF2": {"on_each_member's_sign": {"agree": 0, "disagree": 0, "too_close_to_tell": 2}, "on_each_pair's_order": {"agree": 0, "disagree": 0, "too_close_to_tell": 1}, "mean_difference": -0.08, "mean_absolute_difference_as_percent_of_the_mean_size": 100.0, "mean_absolute_difference_in_changes_between_members_as_percent_of_their_mean_size": null}}}]}